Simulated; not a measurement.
{"formula": "CaAlOsO6", "space_group": "P-31c", "property": "band gap", "method": {"name": "HSE06, without phonons or spin–orbit coupling", "program": "dft", "known_error": "In our one test on a magnet of a 4d or 5d metal HSE06's gap was about 2 eV wider than the measured one, and in 44 magnetic insulators of 3d metals it missed by 0.7 eV on average."}, "notes": ["The least direct gap is taken within one spin.", "HSE06's band edges were sought on its k-mesh, at points where the ground state's bands lie at or near their edges, and where its own levels pointed to a narrower gap. So a place that symmetry doesn't fix is usually taken from those bands, and is only rough.", "HSE06 with spin–orbit coupling isn't set up here for magnets.", "Spin–orbit coupling, which is left out, may change this gap.", "An atomic sphere holds only a third to three quarters of a 4d or 5d ion's spin.", "Coordinates of k are in the reciprocal axes of the conventional cell.", "The remaining notes are on the crystal's structure and ground state.", "Without a U, r²SCAN can turn an insulating oxide or halide with moments into a metal.", "The magnetic orders were compared without spin–orbit coupling, which is strong on Os, and can change which is lowest.", "r²SCAN can give a metal moments that are too large, or that the real one lacks, and can choose the wrong order."], "caution": "Some of these results are doubtful; see the notes after them.", "values": {"band_gap_eV": 1.16, "gap_type": "indirect", "valence_top_at": "near k = (0.31, 0.3, 0.16)", "conduction_bottom_at": "M", "least_direct_gap_eV": 1.22, "least_direct_gap_at": "near k = (0.33, 0.32, 0.27)", "band_gap_with_spin_orbit_eV": null, "sizes_of_the_largest_moments_within_atomic_spheres_μB": {"Os": 0.44}}, "structure": {"cell": {"a": 4.998, "c": 10.026}, "sites": [["Ca", "2b", 0, 0, 0], ["Al", "2c", "1/3", "2/3", 0.25], ["Os", "2d", "2/3", "1/3", 0.25], ["O", "12i", 0.0012, 0.3754, 0.6465]], "relaxed_in": "r²SCAN", "starting_structure": "a calculated one from the Alexandria database"}, "ground_state": {"method": "r²SCAN", "program": "dft", "energy_above_hull_meV_per_atom": 28, "band_gap_eV": 0.0, "band_gap_with_spin_orbit_eV": 0.0, "magnetic_order": "ferromagnetic", "kind_of_order_is_decided_in_this_method": false}, "notes_on_the_results": {"notes": ["Both edges belong to the majority spin.", "HSE06 can hold up moments and open a false gap in a compound of a 4d or 5d metal that is really a metal, as many ruthenates and molybdates are.", "The structure was relaxed as a metal's, since r²SCAN leaves it no gap.", "The remaining notes are on the crystal's structure and ground state.", "The magnetic order is undecided, since the lowest states are too close to rank with confidence.", "The Os ions lie on a symmetry axis and, by a rough count from the net moment, may have their d level partly filled, and no run started from a Jahn–Teller distortion that alternates from ion to ion. So r²SCAN could have missed a gap that needs such a distortion, or an order of the orbitals or charges.", "Spin–orbit coupling takes the ground state's density of states at the Fermi level from 0.11 to 0.18 per eV per atom."]}, "run_times": {"this_property": ["HSE06 single point with band energies, 2 runs (18 atoms, 75 k-points, spin-polarised): 82 s (bands at 7 k-points) and 2.9 min (bands at 18 k-points) on 16 vCPUs (Intel Xeon)."]}}